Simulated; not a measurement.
{"property": "core-level binding energies and their shifts (XPS)", "surface": "bare Si(100), with buckled dimers (p(2×2))", "species": "Hacac (acetylacetone (enol)), after a reaction on the surface. It is split into C5H7O (bonded to the surface's Si) and OH (bonded to the surface's Si). Within the adsorbate 1 C–O bond opened.", "structure_from": "r²SCAN+rVV10 in our DFT code relaxed it, after a search with a learned potential. That search was for the whole adsorbate and met this product on the way, so other products may lie lower, and the barrier to it wasn't calculated. In that functional it lies at -3.58 eV from the clean slab and the free adsorbate.", "series": ["Core levels of the products of the adsorption of the β-diketones on bare Si(100), with buckled dimers (p(2×2)), changing the end groups", "Core levels of the products of the adsorption of Hacac on the bare (100) faces of group IV, changing the crystal", "Core levels of the products of the adsorption of Hacac on Si(100), changing how the surface is ended"], "slab": "The slab was cut from the bulk crystal, with 7 atomic layers and an H-capped back. The lowest 2 layers and their H are held. Here its cell has 56 Si, 24 H, 5 C and 2 O in all, on 1.18 nm², which makes 0.85 of the added species per nm². The p(2×2) buckling stands in for the real face's closely related c(4×2).", "definition": "A binding energy is the energy that takes one electron out of that atom's core shell, with the other electrons relaxed and the nuclei held, as in the main line of an X-ray photoelectron spectrum (XPS). It counts from the clean face's vacuum level, with the substrate's own lines held where they are on the clean face, as spectra are aligned in practice. A measured spectrum counts from the sample's Fermi level, and so lies several eV lower, so it's the distances between the lines here, the substrate's included, that compare with one. A shift is this line less the other, so that a positive one is a higher binding energy. Its initial-state part is the change in the depth of the shell's Kohn–Sham level without a hole, and its final-state part is the rest, which is negative where the hole is better screened. Satellites, multiplets and vibrations are left out.", "method": "Plane-wave PAW DFT in VASP 6.6.1, in r²SCAN, HSE06 and PBEsol, all on that one structure, with a cutoff of 450 eV, real-space projectors, Gaussian smearing of 0.05 eV, a shifted 2×2 mesh, and the Coulomb kernel cut off across the vacuum. The PAW files are Si_GW, H, C and O. Each energy is the difference of two self-consistent total energies, with and without the hole (ΔSCF). The hole is spherical and has no spin, and the rest of the core is frozen. The runs have no spin. The electron leaves the slab. Our own classical correction turns the thin slab, with a hole in every cell, into a thick solid with one hole. It treats the hole as a charge in a layered dielectric (after Komsa and Pasquarello, Phys. Rev. Lett. 110, 095505, 2013), whose permittivity is the slab's own answer to a field in r²SCAN. With a hole the bands' fillings are held, with few or no empty bands, so VASP's warnings of too few bands and of their order are expected. The energy is minimised until a step gains under 3 meV, or for at most 16 steps (twice, if those still gain over 30), in PBEsol from the ground state's orbitals, and then in each other functional from the last one's. That aims at the state which grows out of the ground state, though where the hole pulls an empty level down, electrons can drift into it. HSE06 took one point of that mesh, plus r²SCAN's change from there to the whole mesh. Charges are Bader's, from critic2, and count the hole's own. They're only a rough guide to a shift, since a hole makes its atom's basin swell, and the border between two atoms of one element moves easily. So a species' gain of Bader electrons overstates what the hole draws from the slab, most of all where its atom is bonded to the surface. A bond here is a distance within about 0.4 Å of the sum of two covalent radii.", "scale": "The calculation gives only differences, so each functional is made to match one measured line of each element, which no shift depends on: O 1s at 539.9 eV in H2O gas (as given by Ozaki et al., 2016); C 1s at 290.84 eV in CH4 gas (as given by Wang and Chong, 2025); Si 2p3/2 at 107.1 eV in SiH4 gas (our estimate from the 107.3 eV that Ozaki et al., 2016 give for Si 2p, which we take for the doublet's centre).", "known_errors": "Our lab check was on bare and ended faces of Si, Ge, diamond and SiC, small organic molecules on Si and Ge, and bare III–V faces. r²SCAN missed 31 measured shifts between two lines of one element in one sample by 0.12 eV on average, or 25% of their mean size (HSE06 by 0.12 eV and PBEsol by 0.14 eV), and by 0.6 at most, and had the right sign in 24 of the 25 of 0.2 eV or more. It missed 6 distances between lines of unlike elements by 0.17 eV on average, or 0.06% (HSE06 by 0.16 eV and PBEsol by 0.24 eV), and by 0.3 at most. In a change of those from one species or surface to another it missed by 0.23 eV, or 25% of the changes' mean size. That met our own marks. On the molecules by which we chose the PAW files, r²SCAN's shifts differed on average from those of all-electron PySCF, whose whole core relaxes, by 0.03 eV for O (2%; 8 molecules; 0.05 eV in the final-state part alone), 0.05 eV for C (1%; 10 molecules; 0.03 eV in the final-state part alone) and 0.18 eV for Si (7%; 6 molecules; 0.11 eV in the final-state part alone). In tests on a few insulators and semiconductors, a line moved by 0.03 eV on average and 0.16 at most with the holes twice as far apart, at the same coverage (21 holes, in PBEsol); by 0.03 eV on average and 0.10 at most with a thicker slab (9 holes, in PBEsol); by 0.01 eV on average and 0.08 at most with a finer k-mesh (15 holes, in PBEsol); by 0.03 eV on average and 0.13 at most with a cutoff of 600 eV and exact projectors (9 holes, in r²SCAN). No shift of a surface species from a free molecule was checked against measurements, and such a one also has the error of the face's vacuum level. The lines are for this coverage, and include the field of the species in the other cells. In three PBEsol tests outside metals, a quarter of the coverage moved a line by 0.14 to 0.37 eV, or 14 to 27% of the species' change to the vacuum level. A line also depends on its structure: bonds 0.02 Å shorter moved one molecule's Hf 4f by 0.22 eV.", "substrate": {"about": "Its own lines are of a hole on one atom near the clean slab's middle, which is only 4 Å under its outermost atoms, moved by their initial-state shifts to the mean of that element's atoms there.", "binding_energy_eV": {"Si 2p3/2": {"r²SCAN": 104.24, "HSE06": 104.29, "PBEsol": 104.34}}, "standard_deviation_of_those_atoms'_levels_in_r²SCAN_eV": {"Si": 0.17}, "electronic_permittivity_in_the_slab's_middle_in_r²SCAN": 13.7, "change_of_the_vacuum_level_from_the_clean_face's_in_r²SCAN_eV": -1.14}, "lines": [{"line": "O 1s", "atom": "O1", "which_is": "O in C5H7O, bonded to C, and to Si of the surface", "atoms_like_it_with_itself": 1, "bond_lengths_ang": {"C": [1.28], "surface Si": [1.74]}, "height_over_the_clean_face's_outermost_heavy_atom_ang": 1.1, "doubt": "Its energy was slow to settle, probably as electrons drifted into a level that the hole pulls down. So every functional's value may include some or all of that transfer, and a measured line may be split, or lie higher. ", "binding_energy_eV": {"r²SCAN": 537.77, "HSE06": 537.86, "PBEsol": 537.68}, "shifts": [{"from": "free Hacac's O bonded to C", "eV": {"r²SCAN": 0.56, "HSE06": 0.68, "PBEsol": 0.35}, "initial-state_part_in_r²SCAN_eV": 2.96, "final-state_part_in_r²SCAN_eV": -2.4}], "in_r²SCAN": {"bader_charge_without_and_with_the_hole_e": [-1.39, -0.85], "species'_gain_of_bader_electrons_with_the_hole": 0.46, "correction_for_the_hole's_images_already_included_eV": 2.45}}, {"line": "C 1s", "atom": "C2", "which_is": "C in C5H7O, bonded to 2 C, and to Si of the surface", "atoms_like_it_with_itself": 1, "bond_lengths_ang": {"C": [1.38, 1.5], "surface Si": [1.88]}, "height_over_the_clean_face's_outermost_heavy_atom_ang": 1.4, "doubt": "Its energy was slow to settle, probably as electrons drifted into a level that the hole pulls down. So every functional's value may include some or all of that transfer, and a measured line may be split, or lie higher. ", "binding_energy_eV": {"r²SCAN": 289.13, "HSE06": 289.44, "PBEsol": 289.16}, "shifts": [{"from": "free Hacac's C bonded to O and 2 C (the mean of 2 such atoms, at 292.87 eV in r²SCAN)", "eV": {"r²SCAN": -3.74, "HSE06": -3.61, "PBEsol": -3.69}, "initial-state_part_in_r²SCAN_eV": 0.01, "final-state_part_in_r²SCAN_eV": -3.75}], "in_r²SCAN": {"bader_charge_without_and_with_the_hole_e": [-0.71, -1.43], "species'_gain_of_bader_electrons_with_the_hole": 0.82, "correction_for_the_hole's_images_already_included_eV": 2.35}}, {"line": "O 1s", "atom": "O3", "which_is": "O in OH, bonded to H, and to Si of the surface", "atoms_like_it_with_itself": 1, "bond_lengths_ang": {"H": [0.96], "surface Si": [1.66]}, "height_over_the_clean_face's_outermost_heavy_atom_ang": 1.2, "binding_energy_eV": {"r²SCAN": 537.09, "HSE06": 537.03, "PBEsol": 537.0}, "shifts": [{"from": "free Hacac's O bonded to H and C", "eV": {"r²SCAN": -1.6, "HSE06": -1.63, "PBEsol": -1.72}, "initial-state_part_in_r²SCAN_eV": 0.19, "final-state_part_in_r²SCAN_eV": -1.79}], "in_r²SCAN": {"bader_charge_without_and_with_the_hole_e": [-1.48, -0.89], "species'_gain_of_bader_electrons_with_the_hole": 0.18, "correction_for_the_hole's_images_already_included_eV": 2.56}}, {"line": "C 1s", "atom": "C4", "which_is": "C in C5H7O, bonded to O and 2 C", "atoms_like_it_with_itself": 1, "bond_lengths_ang": {"O": [1.28], "C": [1.42, 1.49]}, "height_over_the_clean_face's_outermost_heavy_atom_ang": 2.0, "doubt": "Its energy was slow to settle, probably as electrons drifted into a level that the hole pulls down. So every functional's value may include some or all of that transfer, and a measured line may be split, or lie higher. ", "binding_energy_eV": {"r²SCAN": 291.31, "HSE06": 291.62, "PBEsol": 291.22}, "shifts": [{"from": "free Hacac's C bonded to O and 2 C (the mean of 2 such atoms, at 292.87 eV in r²SCAN)", "eV": {"r²SCAN": -1.56, "HSE06": -1.42, "PBEsol": -1.63}, "initial-state_part_in_r²SCAN_eV": 2.18, "final-state_part_in_r²SCAN_eV": -3.74}], "in_r²SCAN": {"bader_charge_without_and_with_the_hole_e": [0.78, -0.38], "species'_gain_of_bader_electrons_with_the_hole": 0.88, "correction_for_the_hole's_images_already_included_eV": 2.35}}, {"line": "C 1s", "atom": "C5", "which_is": "C in C5H7O, bonded to 3 H and C", "atoms_like_it_with_itself": 2, "bond_lengths_ang": {"H": [1.09, 1.09, 1.1], "C": [1.5]}, "height_over_the_clean_face's_outermost_heavy_atom_ang": 2.2, "doubt": "Its energy was slow to settle, probably as electrons drifted into a level that the hole pulls down. So every functional's value may include some or all of that transfer, and a measured line may be split, or lie higher. ", "binding_energy_eV": {"r²SCAN": 290.17, "HSE06": 290.3, "PBEsol": 290.0}, "shifts": [{"from": "free Hacac's C bonded to 3 H and C (the mean of 2 such atoms, at 291.05 eV in r²SCAN, which lie from 290.88 to 291.21)", "eV": {"r²SCAN": -0.88, "HSE06": -0.79, "PBEsol": -1.04}, "initial-state_part_in_r²SCAN_eV": 1.19, "final-state_part_in_r²SCAN_eV": -2.07}], "in_r²SCAN": {"bader_charge_without_and_with_the_hole_e": [-0.01, -1.15], "species'_gain_of_bader_electrons_with_the_hole": 0.39, "range_of_the_like_atoms'_initial-state_shifts_from_this_one_eV": [0.0, 0.09], "correction_for_the_hole's_images_already_included_eV": 2.73}}, {"line": "C 1s", "atom": "C6", "which_is": "C in C5H7O, bonded to H and 2 C", "atoms_like_it_with_itself": 1, "bond_lengths_ang": {"H": [1.09], "C": [1.38, 1.42]}, "height_over_the_clean_face's_outermost_heavy_atom_ang": 2.2, "doubt": "Its energy was slow to settle, probably as electrons drifted into a level that the hole pulls down. So every functional's value may include some or all of that transfer, and a measured line may be split, or lie higher. ", "binding_energy_eV": {"r²SCAN": 289.65, "HSE06": 289.86, "PBEsol": 289.54}, "shifts": [{"from": "free Hacac's C bonded to H and 2 C", "eV": {"r²SCAN": -0.49, "HSE06": -0.3, "PBEsol": -0.7}, "initial-state_part_in_r²SCAN_eV": 2.05, "final-state_part_in_r²SCAN_eV": -2.54}], "in_r²SCAN": {"bader_charge_without_and_with_the_hole_e": [0.0, -1.22], "species'_gain_of_bader_electrons_with_the_hole": 0.59, "correction_for_the_hole's_images_already_included_eV": 2.58}}, {"line": "Si 2p3/2", "atom": "Si7", "which_is": "surface Si bonded to 3 Si, and to O of the species", "atoms_like_it_with_itself": 2, "bond_lengths_ang": {"Si": [2.35, 2.36, 2.46], "species O": [1.66]}, "height_over_the_clean_face's_outermost_heavy_atom_ang": -0.3, "binding_energy_eV": {"r²SCAN": 105.07, "HSE06": 105.14, "PBEsol": 105.07}, "shifts": [{"from": "the substrate's own line", "eV": {"r²SCAN": 0.82, "HSE06": 0.84, "PBEsol": 0.73}, "initial-state_part_in_r²SCAN_eV": 0.54, "final-state_part_in_r²SCAN_eV": 0.28}], "in_r²SCAN": {"bader_charge_without_and_with_the_hole_e": [0.82, -0.2], "range_of_the_like_atoms'_initial-state_shifts_from_this_one_eV": [0.0, 0.29], "correction_for_the_hole's_images_already_included_eV": 2.4}}, {"line": "Si 2p3/2", "atom": "Si8", "which_is": "surface Si bonded to 3 Si, and to C of the species", "atoms_like_it_with_itself": 1, "bond_lengths_ang": {"Si": [2.32, 2.38, 2.46], "species C": [1.88]}, "height_over_the_clean_face's_outermost_heavy_atom_ang": -0.3, "binding_energy_eV": {"r²SCAN": 104.63, "HSE06": 104.73, "PBEsol": 104.65}, "shifts": [{"from": "the substrate's own line", "eV": {"r²SCAN": 0.39, "HSE06": 0.44, "PBEsol": 0.31}, "initial-state_part_in_r²SCAN_eV": 0.24, "final-state_part_in_r²SCAN_eV": 0.15}], "in_r²SCAN": {"bader_charge_without_and_with_the_hole_e": [0.56, -0.56], "correction_for_the_hole's_images_already_included_eV": 2.39}}], "agreement_of_the_functionals": {"shifts_whose_sign_they_agree_on": 8, "shifts_whose_sign_they_disagree_on": 0, "their_mean_span": "0.21 eV, or 17% of the shifts' mean size"}, "clean_face's_top_atoms'_binding_energies_in_r²SCAN_eV": ["Si bonded to 3 Si, 0.0 Å deep: 103.74", "Si bonded to 4 Si, 1.5 Å deep: 104.27", "Si bonded to 3 Si, 0.7 Å deep: 104.46"], "structure": {"about": "In Å, with z along the outward normal. The atoms with lines are numbered, and the rest of the species and the slab's nearest atoms follow.", "cell_ang": [[10.872, 0.0, 0.0], [0.0, 10.872, 0.0], [0.0, 0.0, 24.0]], "atoms": ["O1 0.00 0.00 0.00", "C2 -2.42 -2.15 0.35", "O3 -5.10 0.21 0.15", "C4 -0.21 -0.88 0.91", "C5 -3.41 -3.01 1.07", "C6 -1.33 -1.73 1.09", "Si7 -4.71 -0.19 -1.42", "Si8 -2.89 -1.84 -1.45", "C 0.91 -0.96 1.89", "H 1.18 0.04 2.23", "H 1.78 -1.37 1.37", "H 0.68 -1.60 2.74", "H -1.29 -2.17 2.09", "H -4.43 -2.64 0.91", "H -3.39 -4.03 0.67", "H -3.22 -3.05 2.15", "H -4.57 0.94 0.51", "Si -0.41 0.77 -1.50", "Si -1.17 -1.02 -2.77", "Si -3.66 1.56 -2.60", "Si -6.49 -1.25 -2.54", "Si -3.83 -3.73 -2.56", "Si -2.08 2.47 -1.05", "Si -7.47 -2.92 -1.13", "Si 1.54 1.69 -2.51", "Si -2.50 0.27 -4.18", "Si -5.17 -2.45 -4.07", "Si -5.91 -4.50 -1.81"]}, "run_times": ["the ground state of a slab in VASP, in PBEsol and then r²SCAN, with its answer to a field (87 atoms): 363 s on 16 vCPUs (Intel Xeon).", "the ground state of a slab in VASP, in PBEsol and then r²SCAN and then HSE06 (87 atoms): 436 s on 16 vCPUs (AMD EPYC).", "a core hole of a slab in VASP, in PBEsol and then r²SCAN, 8 runs (87 atoms): 274 to 367 s each on 16 vCPUs (AMD EPYC, Intel Xeon).", "a core hole of a slab in VASP, in PBEsol and then r²SCAN and then HSE06, 8 runs (87 atoms): 270 to 561 s each on 16 vCPUs (AMD EPYC, Intel Xeon)."]}